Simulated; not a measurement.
{"formula": "ZrTaV2Ge2", "space_group": "P4mm", "property": "magnetic moments under pressure", "method": {"name": "r²SCAN, from cells of slightly less and more volume with the shape and atoms relaxed, at 0 K", "program": "dft", "known_error": "In our tests of r²SCAN on three strongly magnetic metals, the net moment's fall with pressure was within 12% of the measured one in two of them, but three times too small in YFe₂, and in 29 crystals whose d ln m/d ln V was 1 or more, another meta-GGA found no magnetic order in half, and typically differed by a factor of two in the rest."}, "notes": ["The values leave out spin–orbit coupling."], "caution": "The crystal's structure or ground state is in some doubt; see the notes after the results.", "values": {"log_moment_slope_with_log_volume": 9.13, "hydrostatic_bulk_modulus_GPa": 164}, "structure": {"cell": {"a": 3.648, "c": 7.218}, "sites": [["Zr", "1a", 0, 0, 0], ["Ta", "1b", 0.5, 0.5, 0.2734], ["V", "2c", 0.5, 0, 0.6308], ["Ge", "1a", 0, 0, 0.379], ["Ge", "1b", 0.5, 0.5, 0.8854]], "relaxed_in": "r²SCAN", "starting_structure": "a calculated one from the Open Quantum Materials Database"}, "ground_state": {"method": "r²SCAN", "program": "dft", "energy_above_hull_meV_per_atom": 23, "magnetic_order": "antiferromagnetic"}, "notes_on_the_results": {"notes": ["With 2% less and more volume (steps of 0.02 in ln V), and the shape and atoms relaxed, in the same magnetic order, the pressure changes by +3.43 and −3.14 GPa, which is a bulk modulus of 164 GPa. Each 1% of volume changes a by 0.35% and c by 0.30%.", "The integral of the spin density's size, which is 0.28 μB per atom, changes by −19.53% when squeezed and by +16.98% when stretched, so d ln m/d ln V is 9.13.", "The remaining notes are on the crystal's structure and ground state.", "Only some starts reach its moments, and DFT often gives such a metal moments that the real one lacks, so this one's may not be real."]}, "run_times": {"this_property": ["r²SCAN relaxation in a fixed cell, 5 runs (6 atoms, 968 k-points, spin-polarised): from 22 s (1 step) to 40 s (2 steps) on 16 vCPUs (AMD EPYC), summing to 2.9 min."]}}